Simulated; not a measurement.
{"fragment": "Cl", "formula": "Cl", "covered_by": "Cl*, 15 in the cell, or 11.0 a nm²", "face": "γ-TiAl(110)", "about": "Part of a network of reactions for the thermal atomic layer deposition of TiAl on itself. The slab was cut from the crystal at rev-vdW-DF2's lattice (a = 2.808, c = 4.064 Å), and is 8.4 Å thick, with its lowest 57% of atoms held and Al outermost. Its indices are those of the usual four-atom cell, whose a is √2 times that one. In rev-vdW-DF2 it had the lowest surface energy, by only 1 to 3%, of 8 endings of 5 low-index faces that aren't polar, each in its smallest cell, at chemical potentials midway between those of the film's equilibria with its two neighbouring solids. In rev-vdW-DF2's tests of this slab with Cl, CO and an adatom, a finer k-mesh than the energies' moved an energy of adsorption by up to 0.02 eV (1.3%), a wider cell (where the site was the same) by 0.02 eV (1.4%), and more held layers by 0.09 eV (6.0%), where the percentages are of those energies' mean size. The film is taken to be this form of the crystal, though it may grow in another, or be amorphous. The clean slab has no moment in rev-vdW-DF2, but r²SCAN+rVV10 has a magnetic state that is 5 meV an atom lower, which isn't used.", "method": "Plane-wave PAW DFT in our DFT code. rev-vdW-DF2 made the structures and vibrations, from starts that learned potentials proposed, and r²SCAN+rVV10, optB88-vdW and RPBE are single points on those structures. optB88-vdW is close kin to rev-vdW-DF2, so their agreement shows little. RPBE has no dispersion, so it binds large fragments too weakly, to the slab and to each other. A star marks what is adsorbed. Energies are electronic, with no zero-point energy unless they say so. PET-MAD ran with D3 dispersion. The slab is Al48Ti36, with its lowest 48 atoms held, in a cell of 1.37 nm² by 25 Å, with a dipole correction. Its k-mesh is 2×2 shifted for structures and 3×3 for energies, which are extrapolated from a Gaussian smearing of 0.2 eV. Each energy had a search for lower electronic states. rev-vdW-DF2's also tested for a magnet, and the other methods have spin only where it found one. In a bond or a structure the slab's atoms are marked (s) and the layer's (l), and z is from the slab's highest atom under the layer alone. Atoms count as bonded within 1.22 times the sum of their covalent radii plus 0.1 Å, and hollows of different stacking aren't told apart. Wavenumbers are with the slab held still, so by the reduced mass the stretch of a bond to one of its atoms is too low, by up to about half where that atom is much the lighter. The layer is held still too, so the stretch of a heavy atom's bond to one of its light atoms can be several times too low. The layer's copies are spectators, and whatever the equation names is added to them. Every structure has that same count, which stay whole on the slab but are arranged anew, and its energy is taken against the layer alone, as its own search arranged it, which needn't be the lowest way. What is added can squeeze the spectators into the rest of a small cell, which can cost more than on a wide face at this coverage. Only a metal atom that is added, bare or in a complex, may bond to spectators, and not if one of its ligands is their like. Any other bond to one counts as another species, and so as another step. Whether such a layer would form, or last at a process's temperature, isn't tested here.", "the_layer_alone_in_rev-vdW-DF2": {"copies_by_their_bonds": {"Cl to 2 Al": 5, "Cl to 1 Al": 4, "Cl to 2 Al and 1 Ti": 3, "Cl to 2 Al and 2 Ti": 3}, "it_rebuilds_the_face": "It moves atoms of the slab by up to about 1.5 Å."}, "known_errors": ["Against 9 binding energies of H, O and small molecules on Ru, Rh and Ir, derived from measurements, the mean absolute error was 0.33 eV (29% of the mean size) in rev-vdW-DF2, 0.49 (43%) in r²SCAN+rVV10, 0.33 (29%) in optB88-vdW and 0.29 (25%) in RPBE. In rev-vdW-DF2, all of them were too strong. RPBE's error is mostly that of NH₃ and two alkanes, which it binds too weakly or not at all. In rev-vdW-DF2, 7 differences between them of over 0.2 eV (0.61 on average) were 25% off, and 100% had the right sign. So rev-vdW-DF2 missed our pass mark (0.2 eV and 25%, with differences under 50% off and 85% right in sign). Trends between faces are barely tested. No measured case had a halogen, a precursor or a large ligand, or was on Mo or a compound.", "That check is of clean faces. Among spectators only two values were checked, water's binding among O on Ru and CO's barrier to burning among O on Rh (with 0.44 of a layer, against the measured 0.5), and the mean absolute error was 0.18 eV (20% of the mean size) in rev-vdW-DF2, 0.33 (37%) in r²SCAN+rVV10, 0.18 (21%) in optB88-vdW and 0.27 (30%) in RPBE. These are too few for a pass.", "A lower arrangement may exist. A fragment that is no step's reactant has seldom had such a start.", "Of 161 random states and tops on covered faces, a search twice as long from another seed found one lower by over 0.1 eV for 29 (18%), by 1.12 eV at most, and only a higher one for 25. It found one for 1 of the 2 that had none.", "In 14 random cases with no spin in the narrower cells, VASP's r²SCAN+rVV10 gave the saddles' heights over their two ends within 0.008 eV of this program's on average (1.0% of their mean size), and 0.04 eV at worst."], "search": "The learned potential PET-MAD relaxed 124 starts, and then 64 changes to the lowest. Some were set aside, as one of the slab's atoms left its site (62 starts). Another learned potential relaxed the lowest again. DFT relaxed 6 of the proposed structures.", "reaction": "Cl(g) → Cl*", "its_energy_eV": {"covered": {"r²SCAN+rVV10": -4.0, "optB88-vdW": -3.9, "RPBE": -3.29, "signs": "agree"}, "clean": {"rev-vdW-DF2": -3.61, "r²SCAN+rVV10": -3.62, "optB88-vdW": -3.61, "RPBE": -3.24}}, "rise_from_the_clean_face_eV": {"r²SCAN+rVV10": -0.38, "optB88-vdW": -0.29, "RPBE": -0.05, "signs": "agree"}, "in_rev-vdW-DF2": {"bonded": "Cl to 2 Al", "bonded_on_the_clean_face": "Cl to 2 Al", "bonds_to_the_slab_Å": {"Cl1–Al(s)": [2.3, 2.41]}, "bader_charge_e": -0.83, "work_function_eV": {"the_layer_alone": 5.31, "with_it": 5.28}, "wavenumbers_cm-1": "99 171 250", "to_the_nearest_spectators_Å": ["Cl1–Cl(l) 3.26", "Cl1–Cl(l) 3.43", "Cl1–Cl(l) 3.47"], "structure_Å": "Cl1 0.00 0.00 1.63; Al(s) 0.15 0.70 -0.66; Al(s) -0.90 -1.65 0.30; Cl(l) 2.47 0.74 -0.37; Cl(l) -2.83 -1.94 1.48; Cl(l) -0.10 -3.47 1.45"}, "doubts": ["Some of these results are doubtful; see the notes after them."], "notes_on_the_results": {"doubts": ["Cl*, with the layer, moves an atom of the slab by about 1.92 Å, so it doesn't simply lie on the face as that was cut.", "The layer itself may not last. In rev-vdW-DF2 a structure of it in which one of the slab's atoms left its site lay 3.26 eV lower, and was set aside."]}, "run_times": ["a search for a fragment's layers with the learned potential PET-MAD (108 atoms): 5,760 s on 16 vCPUs (AMD EPYC).", "anneals by molecular dynamics, and relaxations with a learned potential, and not DFT, 2 runs (99 to 100 atoms): 112 to 120 s each on one shared H100.", "relaxations with a learned potential, and not DFT, 3 runs (99 to 100 atoms): 2 to 5 s each on one shared H100.", "rev-vdW-DF2 relaxation of a slab in our DFT code, 18 runs (99 to 100 atoms): 38 to 425 s each on 16 vCPUs (AMD EPYC, Intel Xeon).", "rev-vdW-DF2 single point on a slab in our DFT code, with a search for lower electronic states, 6 runs (99 to 100 atoms): 22 to 817 s each on 16 vCPUs (AMD EPYC, Intel Xeon).", "a search for a fragment's poses with the learned potential PET-MAD (85 atoms): 73 s on 16 vCPUs (Intel Xeon).", "a search for a fragment's poses among spectators with the learned potential PET-MAD (100 atoms): 1,262 s on 16 vCPUs (Intel Xeon).", "r²SCAN+rVV10 single point on a slab in our DFT code, with a search for lower electronic states, 3 runs (99 to 100 atoms): 152 to 249 s each on 16 vCPUs (AMD EPYC).", "optB88-vdW single point on a slab in our DFT code, with a search for lower electronic states, 3 runs (99 to 100 atoms): 44 to 96 s each on 16 vCPUs (AMD EPYC).", "RPBE single point on a slab in our DFT code, with a search for lower electronic states, 3 runs (99 to 100 atoms): 35 to 52 s each on 16 vCPUs (AMD EPYC, Intel Xeon).", "rev-vdW-DF2 force constants of an adsorbate by finite differences in our DFT code (100 atoms): 94 s on 16 vCPUs (AMD EPYC)."]}